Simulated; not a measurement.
{"film": "Ir", "face": "Ir(100)", "precursor": "Ir(acac)3", "co_reactants": ["Si2H6"], "abbreviations": {"Hacac": "acetylacetone (enol), C5H8O2", "acac": "acetylacetonate, C5H7O2"}, "about": "A calculated cycle of thermal atomic layer deposition (ALD), in growth on one face of the film itself, so it says nothing of nucleation on another material. Its values are calculated, and use a measurement only where they say so. The precursor and the process may never have been tried, and volatility wasn't calculated. * marks an adsorbed species, (g) a gas and (s) a solid. Formulas show which atoms are joined, and no multiple bonds.", "caveat": "In rev-vdW-DF2's tests of this slab with Cl, CO and an adatom, a finer k-mesh than the energies' moved an energy of adsorption by up to 0.009 eV (0.5%), a wider cell (where the site was the same) by 0.02 eV (0.9%), and more held layers by 0.06 eV (3.3%), where the percentages are of those energies' mean size. This face is as it was cut. A real clean Ir(100) takes on a denser, nearly hexagonal top layer, which many adsorbates undo, and which wasn't calculated.", "series": ["Thermal ALD on Ir(100) with Si2H6, in which the metal's precursor changes", "Thermal ALD on Ir(100) from Ir(acac)3, in which the co-reactant changes", "Thermal ALD from Ir(acac)3 and Si2H6, in which the film or its face changes"], "conditions": "Ir(acac)3 at 10 Pa for 2 s, then Si2H6 at 100 Pa for 10 s, each followed by 5 s in vacuum.", "method": {"slab": "The slab was cut from the crystal at rev-vdW-DF2's lattice (a = 3.859 Å), and is 7.7 Å thick, with its lowest 60% of atoms held. In rev-vdW-DF2 its surface energy is 22% above that of the lowest face that was tried, (111).", "dft": "Plane-wave PAW DFT in our DFT code. Each adsorbed fragment and each step was calculated alone on a slab about 11 to 14 Å wide. Learned potentials proposed poses and paths, and rev-vdW-DF2 gave the structures and the adsorbates' harmonic vibrations. r²SCAN+rVV10, optB88-vdW and RPBE are single points on those. optB88-vdW is close kin to rev-vdW-DF2, so their agreement shows little. RPBE has no dispersion, and can leave a molecule unbound on those structures, which acts as a false barrier to its landing, so its kinetics means little for bulky precursors.", "network": "The steps were listed by rule: the loss of each ligand, the scissions of small fragments, chosen transfers of H and of ligands, and the ways to volatile products. A step outside that list may be faster. A metal complex or silane that any of our cycles doses is taken only in the pose in which it lands, even where a step makes it on the face. Some have a form that is lower by 0.2 to about 2 eV, so such a step can be far too slow. A larger ligand breaks down only by the one or two routes that a rough search with the learned potential PET-MAD found easiest, and takes H in one order. That choice matters: for one Ru precursor, adding other cycles' carbon fragments cut the growth 7 to 600 times, and the precursor's own deposition thousands of times.", "rates": "Harmonic transition-state theory, on the adsorbates' own modes less a saddle's lowest, with those under 50 cm⁻¹ raised to that, and ideal gases with their full entropy. There's no tunnelling, and equivalent paths count once. Diffusion and a molecule's landing in its adsorbed state are assumed to have no barrier. An atom joins or leaves a solid, with no barrier, as a bare adatom. On a flat face a lone one usually lies well above the solid, so the last ligand may leave more easily at a real step or island. A metal atom can also do so with one of the face's O, as at a kink, and in a further run with one halogen. Either can give etching, which may or may not be real. Where DFT's layers of a compound film's own elements, or of Al or Zn, gather into islands, atoms also pass straight between those and the solids, which can speed etching as well as growth, though a step's values are a lone adatom's. Other atoms first have to leave theirs.", "simulation": "Our own mean-field rate equations, with 15 sites a nm² and nothing fitted to measurements, ran from the clean face for up to 100 cycles. Residues can go on building up for thousands, so even a growth that isn't marked as still changing may later fall, or stop. By-products never return, one with a metal, Si or B but no C or H leaves no faster than its vapour pressure in that functional allows (where it isn't also a reactant, and the calculated solids and 100 Pa of O2 can make it up; RPBE's is often many powers of ten above the others', and can give false etching), and the face keeps its structure. In a cycle, residues stay on top and block the face, and a solid that their chemical potentials favour is only noted. The precursor was also run by itself, on the steps that all its cycles on this face share, and once more with its metal's carbides, nitrides, oxides and phosphides free to grow and one atomic layer of the film within reach. Any carbon of its own can also become graphite, with no barrier, in a third such run, and in no other. In those three its own O, and its N except on a nitride, are crowded as its other fragments are. No other solid has a surface of its own, so the model can miss the growth of an oxide that ends a real window. The cycles ended sooner only where they repeated exactly, or were very slow to integrate. Any others are marked as still changing if their deposit varied by over 5% plus 0.005 atoms a nm² in the last 30, unless they swing. A swing's mean can depend on the time steps. Si or B that nothing takes up stays adsorbed, so its dose limits itself by assumption. Bare foreign adatoms that are under 1e-20 a site name no solid, unless the face also holds islands of them, or bare carbon chains.", "crowding": "A fragment's binding weakens as in DFT's layers of it, or of one with the same two or more atoms other than H, and steeply beyond the densest, which a small cell can make too sharp for a large ligand. Any other, and NH3, is raised by the layer's spreading pressure times its van der Waals footprint, and if it's volatile by at most its binding. Any attraction in DFT's layers is left out, unless single atoms gather into islands. A gas with a calculated vapour pressure counts as volatile above 1e-4 Pa, a sharp switch that can itself start or stop the growth. Only this cycle's own layers lend their curves, so another cycle on this face may crowd the same fragment differently. A molecule that may lie on top of the layer takes almost no room, so one that evaporates slowly can pile up past a layer. A metal complex's saddle is raised as its reactants are, and any other by the mean of its two sides. There are no hydrogen bonds between unlike species, so NH3 and H2O are hindered too much. In 5678 of our rev-vdW-DF2 calculations of a fragment or a saddle in a layer of another, made after this rule was chosen, the mean rise was 0.52 eV, and 0.80 eV by this rule, whose mean error was 0.50 eV (77% of the rises' mean size). 40% of those layers were of O, CO, Cl or F, and 75% on pure metals. A full layer can jam, since a step's products need their whole size in it, which can give a false lack of growth. Growth can be very sensitive to those sizes: making one residue 7% smaller cut one cycle's a hundredfold, and giving fragments that differ only in H their own sizes, in place of one, moved some onsets by over 200 K, in several functionals alike. The model also assumes that H crowds only H, that bare metal atoms crowd only each other, that a co-reactant's own O, N, halogen, Si, B, Al or Zn species crowd only each other (but for O beside a halide or oxide precursor), and that all the rest crowd each other. In DFT's layers those groups do crowd each other. The assumption stands in for a real layer's defects and for reactions on top of it, so the groups' amounts can add up to more than a real face holds. One further run has a single group. Where a layer was calculated in two cells, and its lone fragment binds more strongly in the wider one than in the narrower, that gain is left out, as is any smaller repulsion."}, "checks_against_measurements": ["This model missed our pass mark against published processes (70% of each outcome right, and temperatures within 50 K, better than guessing their median and 75% in order). So did an earlier version, whose cases guided its changes. It ran at its own doses, on flat faces, and is fitted to no case, but wasn't built blind to any. Growth counted, self-limited or not, at any temperature that the paper tried, unless one foreign solid stayed favoured. The figures are rev-vdW-DF2's. Its new cases are too few for a pass. Of 6 processes that grew the metal, it grew it in 3, but all of those are just old cases with one more dose. In 6 that grew an oxide or a nitride, it grew no metal, but nothing else either. For 7 precursors, its temperatures of decomposition were a mean 219 K from the published ones (42% of the absolute temperature; +162 K with its sign), or 120 K (23%; +40 K) if their carbon can become graphite, against 85 K for guessing their median. Many of the published ones are only upper bounds, and one is disputed. On the old cases, which are no test of the changes, it grew the metal in 19 of the 24 that did (RPBE in 4, and rev-vdW-DF2 in 2 if every adsorbate crowds every other), and wrongly in 3 of the 11 that didn't. It was off by 78 K (16%; +58 K) in 18 lowest reported temperatures of growth, against 47 K for guessing, and by 267 K (50%; +255 K) in 8 of decomposition, or 126 K (24%; +37 K) with graphite, against 86 K. Temperatures outside 50 to 650 °C count as those ends, and without graphite 9 of the 15 precursors didn't decompose below 650 °C. Most of the processes that grew the metal burn the ligands of Ru, Rh or Ir, and none confirms the model's growth from a chloride, or of a silicide or an aluminide.", "The model also missed our pass mark on published processes for Co, Cu, Ni, Pt, W and four nitrides, with no silicide or aluminide among them. They were listed beforehand, but the model was then changed after runs on closely related cycles, and a few weren't calculated. In rev-vdW-DF2 it grew the metal in 13 of 15 that did (7 if every adsorbate crowds every other, and 4 in RPBE), though two of those were only a Cu precursor's own decomposition. The count stayed at 13 until more of nitrogen's steps were added, which made it 14, but that came after these results had been seen, so the gain is no test. It grew the metal in just 2 of 12 more that had been set aside as poorer tests. It grew a conducting nitride in 2 of 10 that did, and only from 450 °C. Of 28 that gave an oxide, another nitride or nothing, it wrongly grew the conductor in 11 (4 with that crowding), and nothing in 14. With O₂ or O₃ as the only co-reactant, all 12 processes of Co, Cu, Ni and W really gave oxides, but it gave the metal in 7. It was off by a mean 122 K (23% of the absolute temperature; +89 K with its sign) in 11 lowest reported temperatures of growth, most of all on the nitrides, against 79 K for guessing their median. In 11 temperatures of decomposition, many only bounds and none on Cu or Ni, it was off by 264 K (51%; +264 K), or 135 K (26%; +84 K) with graphite, against 66 K. Those figures count as 650 °C the 2 that didn't grow below that, and the 7 that didn't decompose (1 with graphite).", "Against the tabulated enthalpies of 26 whole reactions of 12 precursors (halides, carbonyls and RuO₄), for each molecule of precursor, the mean absolute error was 1.57 eV (47% of the mean size) in rev-vdW-DF2, 1.59 (47%) in r²SCAN+rVV10, 1.94 (57%) in optB88-vdW and 1.76 (52%) in RPBE. Every one was too far uphill in every method, so the methods' spread doesn't show this error. VASP repeated three of them in all but RPBE, and was a further 0.05 to 0.36 eV uphill (2% to 13% of the error). In rev-vdW-DF2, 93 differences between them of over 0.3 eV (5.1 on average) were 15% off, and 95% had the right sign. So rev-vdW-DF2 missed our pass mark (0.5 eV and 15%). For 3 that burn two precursors' ligands, the mean absolute error was 5.53 eV (8.9% of the mean size) in rev-vdW-DF2, 4.46 (7.1%) in r²SCAN+rVV10, 5.67 (9.1%) in optB88-vdW and 4.88 (7.8%) in RPBE. So rev-vdW-DF2 missed our pass mark (the same).", "Against 15 barriers of small molecules on Ru, Rh, Ir and NiAl, derived from measurements (three are those of functionals that match molecular beams, one of them RPBE), the mean absolute error was 0.41 eV (46% of the mean size) in rev-vdW-DF2, 0.50 (55%) in r²SCAN+rVV10, 0.35 (39%) in optB88-vdW and 0.16 (18%) in RPBE. On average rev-vdW-DF2 put the 7 from the gas 0.56 eV (77%) too low, the 5 splittings on the surface 0.29 eV (31%) too low and the 3 recombinations 0.28 eV (22%) too high. In rev-vdW-DF2, 29 differences between them of over 0.2 eV (0.87 on average) were 58% off, and 86% had the right sign. So rev-vdW-DF2 missed our pass mark (0.2 eV and 25%, with differences under 50% off and 85% right in sign). RPBE met it. Trends between faces are barely tested. No measured case had a halogen, a precursor or a large ligand, or was on Mo or a silicide.", "Against 9 binding energies of H, O and small molecules on Ru, Rh and Ir, derived from measurements, the mean absolute error was 0.33 eV (29% of the mean size) in rev-vdW-DF2, 0.49 (43%) in r²SCAN+rVV10, 0.33 (29%) in optB88-vdW and 0.29 (25%) in RPBE. In rev-vdW-DF2, all of them were too strong. RPBE's error is mostly that of NH₃ and two alkanes, which it binds too weakly or not at all. In rev-vdW-DF2, 7 differences between them of over 0.2 eV (0.61 on average) were 25% off, and 100% had the right sign. So rev-vdW-DF2 missed our pass mark (0.2 eV and 25%, with differences under 50% off and 85% right in sign). Trends between faces are barely tested. No measured case had a halogen, a precursor or a large ligand, or was on Mo or a compound."], "this_network": {"fragments": 77, "steps": {"with a saddle": 93, "with no saddle on their lowest proposed path": 5, "with an estimated top": 3, "dropped, since a fragment of theirs falls apart by itself": 6, "left out for want of a value": 1}, "layers": 13, "left_out": ["C2H5* → CH3* + CH2*"]}, "how_steps_are_given": "Each functional's list is the reaction energy and the barrier (electronic, in eV), and log10 of the rate constant per second at 200, 300 and 400 °C. All are for the bare face, and count from reactants that lie apart, so crowding changes them. A rate is the constant times each reactant's coverage, and a landing's is for one site at its dose's pressure. The bonds and the prefactor are rev-vdW-DF2's, and the prefactor goes with the electronic barrier at 300 °C. The lists of fastest steps rank only scissions, chosen transfers and desorption, and not additions or most other reverse steps, which may be faster.", "cycle": {"simulation": "rev-vdW-DF2's at 400 °C", "outcome": "no growth of Ir, with solid Ir3Si5 favoured", "route": "A closed route for one unit of film, which doesn't run at any useful rate. It's pieced together from the commonest steps in any of that simulation's cycles, with a preference for taking up a co-reactant and for ordinary by-products.", "net": {"reaction": "Ir(acac)3(g) + 3/2 Si2H6(g) → Ir(s) + 3 SiH3OC(CH3)(CHC(CH3)(O))(g)", "electronic energy, and free energy at 200, 300 and 400 °C with each gas at 1 bar, in eV": {"rev-vdW-DF2": [-2.0, -2.59, -2.71, -2.83], "r²SCAN+rVV10": [-2.01, -2.6, -2.72, -2.84], "optB88-vdW": [-1.88, -2.46, -2.59, -2.71], "RPBE": [-1.78, -2.36, -2.48, -2.61]}, "agreement": "The functionals agree on the sign at 300 °C, where they differ by up to 0.24 eV, or 9% of its mean size.", "by_other_methods": {"about": "Enthalpy at 298 K, partly from measurement. The gases and the solid's free atoms are in each method, in Gaussians, with rev-vdW-DF2's vibrations. The atoms condense by their elements' measured enthalpies of sublimation (CRC Handbook, 2000), and a compound forms from its elements in rev-vdW-DF2. It has no spin–orbit coupling, whose lowering of a heavy atom would put deposition further downhill. No rate or simulation uses it. Against the tabulated enthalpies of 12 reductions of gaseous halides and oxides by H₂, the mean absolute error was 0.46 eV (20% of the mean size) in ωB97M-V, 0.55 (23%) in ωB97M(2) and 0.35 (15%) in CCSD(T). So ωB97M-V missed our pass mark (0.5 eV and 15%). On the 26 reactions by which the slabs' methods were checked, the mean absolute error was 0.72 eV (21% of the mean size) in ωB97M-V, 0.85 (25%) in ωB97M(2) and 0.32 (9.4%) in CCSD(T). On the 3 that burn ligands, the mean absolute error was 1.68 eV (2.7% of the mean size) in ωB97M-V, 1.68 (2.7%) in ωB97M(2) and 0.32 (2.1%) in CCSD(T) (on the 1 that gave a value). No scored case had Rh or Ir.", "enthalpy_at_25_°C_eV": {"ωB97M-V": -2.22, "ωB97M(2)": -1.46}}}, "doses": [{"dose": "Ir(acac)3", "sum": "Ir(acac)3(g) + 3 Si* + 9 H* → Ir(s) + 3 SiH3OC(CH3)(CHC(CH3)(O))(g)", "steps": [{"step": "Ir(acac)3(g) → Ir(acac)3*", "rev-vdW-DF2": [-3.12, 0.0, 3.6, 3.5, 3.5], "r²SCAN+rVV10": [-3.92, 0.0, 3.6, 3.5, 3.5], "optB88-vdW": [-3.13, 0.0, 3.6, 3.5, 3.5], "RPBE": [0.43, 0.43, -10.4, -9.6, -9.0]}, {"step": "Ir(acac)3* → Ir(CH3C(O)CHC(CH2)O)(acac)2* + H*", "rev-vdW-DF2": [-2.02, 0.67, 7.1, 8.1, 8.8], "r²SCAN+rVV10": [-2.46, 0.62, 7.6, 8.5, 9.2], "optB88-vdW": [-1.78, 0.75, 6.2, 7.4, 8.2], "RPBE": [-0.5, 0.72, 6.5, 7.7, 8.5], "bonds_at_the_saddle": "C–H 1.31 Å", "log10_prefactor": 14.0}, {"step": "Ir(CH3C(O)CHC(CH2)O)(acac)2* → Ir(acac)2* + CH3C(O)CHC(CH2)O*", "rev-vdW-DF2": [-0.87, 1.13, 4.4, 6.4, 7.7], "r²SCAN+rVV10": [-0.88, 1.3, 2.6, 4.9, 6.4], "optB88-vdW": [-0.75, 1.12, 4.5, 6.4, 7.7], "RPBE": [-1.02, 0.52, 10.9, 11.7, 12.2], "bonds_at_the_saddle": "Ir–O 2.79 Å", "log10_prefactor": 16.3}, {"step": "Ir(acac)2* → Ir(acac)* + acac*", "rev-vdW-DF2": [-0.37, 0.77, 4.5, 6.0, 7.0], "r²SCAN+rVV10": [-0.44, 0.76, 4.7, 6.1, 7.1], "optB88-vdW": [-0.29, 0.76, 4.7, 6.1, 7.1], "RPBE": [-0.34, 0.78, 4.5, 6.0, 7.0], "bonds_at_the_saddle": "Ir–O 2.44 Å", "log10_prefactor": 12.8}, {"step": "Ir(acac)* → Ir* + acac*", "note": "Its lowest proposed path had no saddle. Any further barrier is the height of a pose on that path over the lowest one.", "rev-vdW-DF2": [0.09, 0.81, 5.3, 6.9, 8.1], "r²SCAN+rVV10": [0.13, 0.9, 4.4, 6.2, 7.4], "optB88-vdW": [0.08, 0.72, 6.2, 7.7, 8.7], "RPBE": [0.0, 0.65, 7.0, 8.3, 9.3], "log10_prefactor": 14.1}, {"step": "CH3C(O)CHC(CH2)O* + H* → acac*", "rev-vdW-DF2": [0.56, 1.08, 1.7, 3.7, 5.1], "r²SCAN+rVV10": [0.78, 1.16, 0.8, 3.0, 4.5], "optB88-vdW": [0.48, 1.09, 1.5, 3.6, 5.0], "RPBE": [0.16, 1.03, 2.1, 4.1, 5.4], "bonds_at_the_saddle": "C–H 1.34 Å", "log10_prefactor": 13.2}, {"step": "Si* + H* → SiH*", "times": "3", "rev-vdW-DF2": [0.14, 0.94, 3.2, 4.9, 6.2], "r²SCAN+rVV10": [0.15, 1.01, 2.4, 4.3, 5.6], "optB88-vdW": [0.09, 0.91, 3.4, 5.1, 6.4], "RPBE": [0.04, 0.89, 3.7, 5.4, 6.6], "bonds_at_the_saddle": "Si–H 1.56 Å", "log10_prefactor": 13.2}, {"step": "acac* + SiH* + 2 H* → SiH3OC(CH3)(CHC(CH3)(O))*", "times": "3", "note": "Its top isn't a converged saddle, but is held where a learned potential's was. In DFT further bonds parted beyond its top. No minimum was found for SiH3*, whose pieces stand for it.", "rev-vdW-DF2": [3.76, 3.85, -28.7, -21.4, -16.3], "r²SCAN+rVV10": [4.31, 4.33, -33.8, -25.6, -19.8], "optB88-vdW": [3.41, 3.55, -25.5, -18.7, -14.0], "RPBE": [3.67, 3.92, -29.4, -22.0, -16.8], "log10_prefactor": 12.5}, {"step": "SiH3OC(CH3)(CHC(CH3)(O))* → SiH3OC(CH3)(CHC(CH3)(O))(g)", "times": "3", "rev-vdW-DF2": [2.09, 2.09, -2.5, 1.3, 4.0], "r²SCAN+rVV10": [2.53, 2.53, -7.3, -2.6, 0.6], "optB88-vdW": [2.08, 2.08, -2.5, 1.4, 4.0], "RPBE": [0.05, 0.05, 13.0, 13.1, 13.1], "log10_prefactor": 19.7}, {"step": "Ir* → Ir(s)", "reaction_energy_eV": {"rev-vdW-DF2": -0.85, "r²SCAN+rVV10": -0.91, "optB88-vdW": -0.74, "RPBE": -0.7}}]}, {"dose": "Si2H6", "sum": "3/2 Si2H6(g) → 3 Si* + 9 H*", "steps": [{"step": "Si2H6(g) → SiHSiH* + 4 H*", "times": "3/2", "note": "No minimum was found for Si2H6*, whose pieces stand for it.", "rev-vdW-DF2": [-6.19, 0.0, 5.0, 5.0, 4.9], "r²SCAN+rVV10": [-7.09, 0.0, 5.0, 5.0, 4.9], "optB88-vdW": [-5.83, 0.0, 5.0, 5.0, 4.9], "RPBE": [-4.88, 0.0, 5.0, 5.0, 4.9]}, {"step": "SiHSiH* → 2 SiH*", "times": "3/2", "rev-vdW-DF2": [-2.45, 0.0, 13.0, 13.1, 13.1], "r²SCAN+rVV10": [-2.8, 0.0, 13.0, 13.1, 13.1], "optB88-vdW": [-2.31, 0.0, 13.0, 13.1, 13.1], "RPBE": [-2.41, 0.0, 13.0, 13.1, 13.1], "bonds_at_the_saddle": "Si–Si 4.12 Å", "log10_prefactor": 13.1}, {"step": "SiH* → Si* + H*", "times": "3", "rev-vdW-DF2": [-0.14, 0.8, 5.0, 6.4, 7.5], "r²SCAN+rVV10": [-0.15, 0.86, 4.3, 5.9, 7.0], "optB88-vdW": [-0.09, 0.82, 4.8, 6.2, 7.3], "RPBE": [-0.04, 0.85, 4.4, 6.0, 7.1], "bonds_at_the_saddle": "Si–H 1.56 Å", "log10_prefactor": 13.5}]}]}, "competing_reactions": {"fastest_steps_of_each_reactant_and_ligand": {"Ir(acac)3*": [{"step": "Ir(acac)3* → Ir(CH3C(O)CHC(CH2)O)(acac)2* + H*", "values": "as above"}, {"step": "Ir(acac)3* → Ir(acac)2* + acac*", "note": "Its top is the highest of several saddles.", "rev-vdW-DF2": [-2.32, -4.4, -1.4, 0.7], "r²SCAN+rVV10": [-2.56, 1.71, -5.0, -1.9, 0.3], "optB88-vdW": [-2.05, 1.65, -4.3, -1.3, 0.8], "RPBE": [-1.36, 1.84, -6.3, -3.0, -0.6], "bonds_at_the_saddle": "Ir–O 2.07 Å", "log10_prefactor": 13.1}, {"step": "Ir(acac)3* → Ir(acac)3(g)", "rev-vdW-DF2": [3.12, 3.12, -10.8, -5.0, -1.0], "r²SCAN+rVV10": [3.92, 3.92, -19.4, -12.1, -7.0], "optB88-vdW": [3.13, 3.13, -11.0, -5.2, -1.1], "RPBE": [-0.43, 0.0, 13.0, 13.1, 13.1], "log10_prefactor": 22.4}], "acac*": [{"step": "acac* → CH3C(CH)O* + CH3CO*", "rev-vdW-DF2": [-0.74, 0.41, 9.0, 9.8, 10.3], "r²SCAN+rVV10": [-0.91, 0.4, 9.1, 9.8, 10.4], "optB88-vdW": [-0.71, 0.41, 9.0, 9.7, 10.3], "RPBE": [-0.7, 0.35, 9.7, 10.3, 10.8], "bonds_at_the_saddle": "C–C 1.95 Å", "log10_prefactor": 13.4}, {"step": "acac* → CH3C(O)CHC(CH2)O* + H*", "rev-vdW-DF2": [-0.56, 0.52, 7.8, 8.6, 9.1], "r²SCAN+rVV10": [-0.78, 0.38, 9.3, 9.8, 10.2], "optB88-vdW": [-0.48, 0.62, 6.8, 7.7, 8.4], "RPBE": [-0.16, 0.88, 4.0, 5.4, 6.4], "bonds_at_the_saddle": "C–H 1.34 Å", "log10_prefactor": 13.1}]}, "the_precursor_alone": {"about": "One dose and purge of the precursor on the clean face at 400 °C, in rev-vdW-DF2's simulation.", "gases_given_off_less_taken_up_per_nm2": {"H2(g)": 5.7, "CO(g)": 2.4, "H2O(g)": 0.9, "Ir(acac)3(g)": -0.62, "CO2(g)": 0.23}, "left_on_each_nm2": {"C*": 6.7}, "one_of_its_routes": "Ir(acac)3(g) → Ir(s) + 4 CO(g) + 17/2 H2(g) + 2 H2O(g) + 11 C*", "steps": [{"step": "Ir(acac)3(g) → Ir(acac)3*", "values": "as above"}, {"step": "Ir(acac)3* → Ir(CH3C(O)CHC(CH2)O)(acac)2* + H*", "values": "as above"}, {"step": "Ir(CH3C(O)CHC(CH2)O)(acac)2* → Ir(acac)2* + CH3C(O)CHC(CH2)O*", "values": "as above"}, {"step": "Ir(acac)2* → Ir(acac)* + acac*", "values": "as above"}, {"step": "Ir(acac)* → Ir(CH3C(O)CHC(CH2)O)* + H*", "rev-vdW-DF2": [-0.5, 0.59, 7.9, 8.8, 9.4], "r²SCAN+rVV10": [-0.65, 8.1, 9.0, 9.5], "optB88-vdW": [-0.48, 0.68, 7.0, 8.0, 8.7], "RPBE": [-0.4, 0.7, 6.7, 7.8, 8.6], "bonds_at_the_saddle": "C–H 1.44 Å", "log10_prefactor": 14.0}, {"step": "Ir(CH3C(O)CHC(CH2)O)* → Ir* + CH3C(O)CHC(CH2)O*", "rev-vdW-DF2": [0.03, 0.71, 5.3, 6.6, 7.5], "r²SCAN+rVV10": [0.0, 0.73, 5.0, 6.3, 7.3], "optB88-vdW": [0.08, 0.69, 5.4, 6.7, 7.6], "RPBE": [0.24, 0.73, 5.0, 6.3, 7.3], "bonds_at_the_saddle": "Ir–O 3.24 Å", "log10_prefactor": 12.8}, {"step": "CH3C(O)CHC(CH2)O* → CH2C(O)CHC(CH2)O* + H*", "times": "2", "rev-vdW-DF2": [-0.48, 0.58, 8.0, 8.9, 9.6], "r²SCAN+rVV10": [-0.62, 0.52, 8.6, 9.4, 10.0], "optB88-vdW": [-0.43, 0.65, 7.3, 8.4, 9.1], "RPBE": [-0.36, 0.66, 7.2, 8.2, 9.0], "bonds_at_the_saddle": "C–H 1.30 Å", "log10_prefactor": 14.1}, {"step": "CH2C(O)CHC(CH2)O* → CH2C(O)CHC(CH)O* + H*", "times": "2", "rev-vdW-DF2": [-0.07, 0.61, 7.9, 8.8, 9.5], "r²SCAN+rVV10": [-0.11, 0.63, 7.7, 8.7, 9.4], "optB88-vdW": [0.02, 0.7, 6.9, 8.0, 8.8], "RPBE": [-0.08, 0.6, 8.0, 8.9, 9.5], "bonds_at_the_saddle": "C–H 1.48 Å", "log10_prefactor": 14.2}, {"step": "acac* → CH3C(CH)O* + CH3CO*", "values": "as above"}, {"step": "CH2C(O)CHC(CH)O* → CHC(O)CHC(CH)O* + H*", "times": "2", "rev-vdW-DF2": [-0.12, 0.56, 8.4, 9.2, 9.8], "r²SCAN+rVV10": [-0.15, 0.59, 8.1, 9.0, 9.6], "optB88-vdW": [-0.04, 0.66, 7.4, 8.4, 9.1], "RPBE": [-0.14, 0.55, 8.6, 9.4, 9.9], "bonds_at_the_saddle": "C–H 1.48 Å", "log10_prefactor": 14.2}, {"step": "CHC(O)CHC(CH)O* → CHC(O)CC(CH)O* + H*", "times": "2", "note": "Its lowest proposed path had no saddle. Any further barrier is the height of a pose on that path over the lowest one.", "rev-vdW-DF2": [-0.39, 9.4, 10.3, 10.9], "r²SCAN+rVV10": [-0.35, 0.65, 8.4, 9.5, 10.3], "optB88-vdW": [-0.41, 0.55, 9.5, 10.4, 11.0], "RPBE": [-0.75, 0.19, 13.0, 13.1, 13.1], "log10_prefactor": 15.2}, {"step": "CHC(O)CC(CH)O* → CHC(O)CCO* + CH*", "times": "2", "rev-vdW-DF2": [-0.16, 0.84, 5.0, 6.5, 7.6], "r²SCAN+rVV10": [-0.24, 0.83, 5.1, 6.6, 7.6], "optB88-vdW": [-0.07, 0.82, 5.2, 6.7, 7.7], "RPBE": [-0.16, 0.84, 4.9, 6.5, 7.5], "bonds_at_the_saddle": "C–C 2.19 Å", "log10_prefactor": 13.9}, {"step": "CHC(O)CCO* → CHC(C)O* + CO*", "times": "2", "rev-vdW-DF2": [-0.79, 0.41, 9.1, 9.9, 10.4], "r²SCAN+rVV10": [-0.94, 0.37, 9.5, 10.2, 10.7], "optB88-vdW": [-0.84, 0.41, 9.2, 9.9, 10.4], "RPBE": [-0.95, 0.41, 9.1, 9.8, 10.4], "bonds_at_the_saddle": "C–C 1.88 Å", "log10_prefactor": 13.5}, {"step": "CH3C(CH)O* → CH3CCH* + O*", "rev-vdW-DF2": [-0.37, 0.93, 3.8, 5.5, 6.6], "r²SCAN+rVV10": [-0.31, 1.01, 2.9, 4.7, 6.0], "optB88-vdW": [-0.35, 0.95, 3.6, 5.3, 6.4], "RPBE": [-0.37, 0.98, 3.3, 5.0, 6.2], "bonds_at_the_saddle": "C–O 1.92 Å", "log10_prefactor": 13.6}, {"step": "CHC(C)O* → CCO* + CH*", "times": "2", "rev-vdW-DF2": [-1.02, 0.78, 5.9, 7.3, 8.3], "r²SCAN+rVV10": [-1.13, 0.82, 5.5, 7.0, 8.0], "optB88-vdW": [-0.9, 0.75, 6.2, 7.6, 8.5], "RPBE": [-0.99, 0.79, 5.8, 7.2, 8.2], "bonds_at_the_saddle": "C–C 2.17 Å", "log10_prefactor": 14.2}, {"step": "CH3CCH* → CH2CCH* + H*", "rev-vdW-DF2": [-0.16, 0.63, 7.1, 8.1, 8.8], "r²SCAN+rVV10": [-0.28, 7.8, 8.7, 9.3], "optB88-vdW": [-0.09, 0.72, 6.2, 7.4, 8.2], "RPBE": [0.02, 0.78, 5.5, 6.8, 7.7], "bonds_at_the_saddle": "C–H 1.45 Å", "log10_prefactor": 13.7}, {"step": "CH2CCH* → CHCCH* + H*", "rev-vdW-DF2": [0.34, 1.22, 1.9, 3.9, 5.3], "r²SCAN+rVV10": [0.24, 1.21, 2.0, 4.0, 5.4], "optB88-vdW": [0.42, 1.32, 0.8, 3.0, 4.5], "RPBE": [0.43, 1.31, 1.0, 3.1, 4.7], "bonds_at_the_saddle": "C–H 1.34 Å", "log10_prefactor": 14.6}, {"step": "CH3CO* → CH3C* + O*", "rev-vdW-DF2": [-0.1, 0.56, 7.4, 8.4, 9.1], "r²SCAN+rVV10": [-0.14, 0.6, 7.0, 8.0, 8.8], "optB88-vdW": [-0.07, 0.53, 7.7, 8.7, 9.4], "RPBE": [-0.12, 0.56, 7.5, 8.5, 9.2], "bonds_at_the_saddle": "C–O 1.99 Å", "log10_prefactor": 13.3}, {"step": "CHCCH* → CHC* + CH*", "rev-vdW-DF2": [-0.79, 0.97, 3.1, 4.8, 6.1], "r²SCAN+rVV10": [-0.91, 1.0, 2.8, 4.5, 5.8], "optB88-vdW": [-0.72, 1.04, 2.4, 4.2, 5.5], "RPBE": [-0.77, 1.0, 2.7, 4.5, 5.8], "bonds_at_the_saddle": "C–C 1.75 Å", "log10_prefactor": 13.3}, {"step": "CCO* → CO* + C*", "times": "2", "rev-vdW-DF2": [-0.96, 0.61, 6.7, 7.8, 8.5], "r²SCAN+rVV10": [-1.12, 0.61, 6.7, 7.8, 8.5], "optB88-vdW": [-0.95, 0.65, 6.3, 7.4, 8.2], "RPBE": [-1.0, 0.6, 6.8, 7.8, 8.5], "bonds_at_the_saddle": "C–C 1.79 Å", "log10_prefactor": 13.1}, {"step": "CH3C* → CH2C* + H*", "rev-vdW-DF2": [0.09, 0.8, 4.9, 6.2, 7.1], "r²SCAN+rVV10": [0.0, 0.78, 5.2, 6.5, 7.3], "optB88-vdW": [0.16, 0.87, 4.2, 5.6, 6.7], "RPBE": [0.24, 0.92, 3.7, 5.2, 6.2], "bonds_at_the_saddle": "C–H 1.53 Å", "log10_prefactor": 13.3}, {"step": "CH2C* → CHC* + H*", "rev-vdW-DF2": [-0.34, 0.41, 9.7, 10.2, 10.6], "r²SCAN+rVV10": [-0.43, 0.37, 10.1, 10.6, 10.9], "optB88-vdW": [-0.3, 0.44, 9.3, 9.9, 10.4], "RPBE": [-0.23, 0.5, 8.7, 9.5, 10.0], "bonds_at_the_saddle": "C–H 1.44 Å", "log10_prefactor": 13.8}, {"step": "CHC* → CH* + C*", "times": "2", "rev-vdW-DF2": [-0.58, 1.35, -0.8, 1.6, 3.3], "r²SCAN+rVV10": [-0.71, 1.35, -0.9, 1.6, 3.3], "optB88-vdW": [-0.47, 1.4, -1.4, 1.1, 2.9], "RPBE": [-0.56, 1.35, -0.8, 1.6, 3.3], "bonds_at_the_saddle": "C–C 1.95 Å", "log10_prefactor": 13.5}, {"step": "CO* → CO(g)", "times": "4", "rev-vdW-DF2": [2.24, 2.24, -7.5, -3.5, -0.7], "r²SCAN+rVV10": [2.48, 2.48, -10.0, -5.6, -2.5], "optB88-vdW": [2.2, 2.2, -7.1, -3.2, -0.4], "RPBE": [1.87, 1.87, -3.6, -0.3, 2.0], "log10_prefactor": 16.2}, {"step": "CH* → C* + H*", "times": "7", "rev-vdW-DF2": [0.09, 1.03, 3.5, 5.2, 6.5], "r²SCAN+rVV10": [0.01, 1.06, 3.3, 5.0, 6.3], "optB88-vdW": [0.13, 1.09, 2.9, 4.8, 6.1], "RPBE": [0.14, 1.08, 3.0, 4.8, 6.1], "bonds_at_the_saddle": "C–H 1.46 Å", "log10_prefactor": 14.3}, {"step": "2 H* → H2*, with no saddle by assumption", "times": "17/2", "note": "Many starts of H2* fell apart as they relaxed on the learned potential PET-MAD, so the simulation lets it split and rejoin with no saddle, beside any path that has one. DFT didn't test that.", "reaction_energy_eV": {"rev-vdW-DF2": 1.24, "r²SCAN+rVV10": 1.51, "optB88-vdW": 1.13, "RPBE": 1.04}}, {"step": "H2* → H2(g)", "times": "17/2", "rev-vdW-DF2": [0.05, 0.05, 11.7, 11.6, 11.6], "r²SCAN+rVV10": [0.07, 0.07, 11.5, 11.5, 11.4], "optB88-vdW": [0.06, 0.06, 11.5, 11.5, 11.5], "RPBE": [-0.03, 0.0, 12.6, 12.3, 12.2], "log10_prefactor": 12.1}, {"step": "Ir* → Ir(s)", "values": "as above"}, {"step": "H* + O* → OH*", "times": "4", "rev-vdW-DF2": [-0.02, 0.82, 5.0, 6.5, 7.5], "r²SCAN+rVV10": [-0.02, 0.93, 3.8, 5.5, 6.7], "optB88-vdW": [-0.04, 0.86, 4.6, 6.1, 7.2], "RPBE": [-0.07, 0.84, 4.8, 6.2, 7.3], "bonds_at_the_saddle": "O–H 1.40 Å", "log10_prefactor": 13.6}, {"step": "2 OH* → H2O* + O*", "times": "2", "rev-vdW-DF2": [0.47, 0.47, 9.8, 10.8, 11.4], "r²SCAN+rVV10": [0.59, 0.59, 8.5, 9.7, 10.6], "optB88-vdW": [0.47, 0.47, 9.8, 10.8, 11.3], "RPBE": [0.35, 0.35, 10.9, 11.2, 11.5], "bonds_at_the_saddle": "O–H 1.22 Å, H–O 1.22 Å", "log10_prefactor": 14.9}, {"step": "H2O* → H2O(g)", "times": "2", "rev-vdW-DF2": [0.56, 0.56, 9.5, 10.3, 10.9], "r²SCAN+rVV10": [0.72, 0.72, 7.8, 9.0, 9.7], "optB88-vdW": [0.56, 0.56, 9.5, 10.3, 10.9], "RPBE": [0.14, 0.14, 13.0, 13.1, 13.1], "log10_prefactor": 15.3}]}, "by_thermodynamics": {"about": "Each reactant's most favourable overall reaction by itself or with the film, whatever its rate, among the calculated solids and this network's gases, by rev-vdW-DF2's free energy at 300 °C.", "Ir(acac)3": {"reaction": "Ir(acac)3(g) → Ir(s) + 27/4 C(s) + 3 CO2(g) + 21/4 CH4(g)", "electronic energy, and free energy at 200, 300 and 400 °C with each gas at 1 bar, in eV": {"rev-vdW-DF2": [-4.68, -9.81, -10.78, -11.72], "r²SCAN+rVV10": [-4.52, -9.65, -10.61, -11.55], "optB88-vdW": [-4.56, -9.69, -10.65, -11.59], "RPBE": [-5.51, -10.64, -11.61, -12.55]}, "agreement": "The functionals agree on the sign at 300 °C, where they differ by up to 1.00 eV, or 9% of its mean size."}, "Si2H6": {"reaction": "6 Ir(s) + Si2H6(g) → 2 Ir3Si(s) + 3 H2(g)", "electronic energy, and free energy at 200, 300 and 400 °C with each gas at 1 bar, in eV": {"rev-vdW-DF2": [-3.38, -4.38, -4.56, -4.74], "r²SCAN+rVV10": [-3.64, -4.63, -4.82, -5.0], "optB88-vdW": [-3.03, -4.03, -4.21, -4.39], "RPBE": [-3.05, -4.04, -4.22, -4.41]}, "agreement": "The functionals agree on the sign at 300 °C, where they differ by up to 0.61 eV, or 14% of its mean size."}}, "decomposition_in_the_gas": {"method": "Single points in Gaussian bases in our DFT code, on PBE0-D3(BJ) structures, for the single steps that a search with the learned potential OrbMol-v2 found likeliest. Saddles have transition-state theory's rates, and bonds that break without one a ceiling, from rejoining at every collision. The rates are for 10 Pa of the vapour in 100 Pa of N2, and are forward ones alone, so less is lost where the products rejoin. Surfaces, chains and routes of several steps aren't counted, and can be far faster. Against 5 measured rates of silanes' and aluminium alkyls' eliminations at high pressure, the rates were off by a mean factor of 18.1 in ωB97M-V, 19.8 in PBE0-D3(BJ) and 86.0 in r²SCAN-D4. As free-energy barriers, in ωB97M-V, 8 differences between them of over 0.2 eV (0.68 on average) were 29% off, and 100% had the right sign. So ωB97M-V missed our pass mark (tenfold, with differences under 50% off and 85% right in sign). No transition metal's rate was checked, nor the slowing at low pressure. These rates aren't in the simulation.", "Ir(acac)3": {"fastest_at_400_°C": "Ir(acac)3 → Ir(acac)2 + acac", "log10 of a ceiling on the calculated channels' forward rate per second at 200, 300 and 400 °C": {"ωB97M-V": [-12.3, -6.2, -2.0], "PBE0-D3(BJ)": [-11.5, -5.6, -1.4], "r²SCAN-D4": [-12.6, -6.5, -2.2], "ωB97M(2)": [-14.3, -7.9, -3.4]}}, "Si2H6": {"fastest_at_400_°C": "Si2H6 → SiH4 + SiH2", "doubts": ["Some of these results are doubtful; see the notes after them."], "log10 of the calculated channels' forward rate per second at 200, 300 and 400 °C": {"ωB97M-V": [-7.6, -3.8, -1.2], "PBE0-D3(BJ)": [-9.8, -5.4, -2.5], "r²SCAN-D4": [-9.9, -5.5, -2.6], "ωB97M(2)": [-8.0, -4.1, -1.5], "CCSD(T)": [-8.0, -4.1, -1.5]}, "notes_on_the_results": {"doubts": ["This molecule is one of the check's. At 327 °C and high pressure, ωB97M-V's rate for single molecules is 25 times too fast."]}}}}, "simulated_growth": {"about": "Simulated every 25 °C. Growth is the metal's atoms a nm² in the last cycle, and counts from 0.15. It's unlimited, as in chemical vapour deposition, if it's over 30 or if a dose of the precursor by itself still deposits over a quarter as much after 200 to 1,900 s of it, on the shared steps, which lack any traps or routes that this cycle's add. That deposit may then still be changing, by tenfold or more. What one reactant deposits otherwise is named at about that share, and etching is a net loss of the metal. Such rates assume an endless supply of gas. Self-limited growth needn't be saturated, since the cycle may clear the residues that stop a reactant by itself. A window is where growth is self-limited, the metal's share of the deposit is within 9 at.% of the film's, the precursor doesn't go on depositing with its residues, and no foreign solid is named. One is named only if it's favoured at the end of every dose (in unlimited growth, of the precursor's), among the elements and the incomplete set of compounds, nearly all binary, that were calculated. The face also has to hold over one atom a nm² of each of its foreign elements, even if only in whole ligands, so a solid may be favoured within a window too. Of several, the one that gains most for each of its atoms is named, though another may be more stable. All four functionals put every checked deposition from a halide, a carbonyl or RuO4 too far uphill, by about half of its enthalpy's mean size, so a lack of growth, or etching, may be false even where they agree.", "doubt": "The precursor's carbon has no sink in the model's main runs, so any that stays shuts the face, and limits the growth by assumption. A lack of deposition by the precursor alone, or a window's upper end, is therefore no sign that it's stable. In the other limit, if its carbon can also become graphite with no barrier, which may be too easy, the precursor alone first goes on depositing at 250 °C in rev-vdW-DF2. Only bare C atoms and chains become graphite, so any other fragments can jam the face, and delay that by over 100 K. Near or below the simulated amounts of C*, DFT's layers rebuild the face or react, so their saturation is unsure, and a real face may go on reacting.", "rev-vdW-DF2": {"outcomes": {"50 to 100 °C": "no growth of Ir, with solid SiO2 favoured", "125 °C": "no growth of Ir, with solid Ir3Si4 favoured", "150 to 175 °C": "no growth of Ir, with solid Ir3Si5 favoured", "200 °C": "no growth of Ir, with solid Ir3Si4 favoured", "225 to 250 °C": "no growth of Ir, with solid SiC favoured", "275 °C": "no growth of Ir, with solid Ir3Si4 favoured", "300 to 450 °C": "no growth of Ir, with solid Ir3Si5 favoured", "475 °C": "no growth of Ir, with solid Ir3Si4 favoured", "500 °C": "no growth of Ir, with solid Ir3Si5 favoured", "525 °C": "no growth of Ir, with solid Ir3Si4 favoured", "550 °C": "no growth of Ir, with solid Ir3Si5 favoured", "575 °C": "no growth of Ir, with solid Ir3Si4 favoured", "600 to 650 °C": "no growth of Ir, with solid Ir3Si5 favoured"}, "°C": [100, 150, 200, 250, 300, 350, 400], "Ir in a cycle": [0, 0, 0, 0, 0, 0, 0], "Ir from the precursor alone, with no sink for its carbon": [0, 0, 0, 0, 0, 0, 0], "Ir from the precursor alone, if its residues can form solids, and its carbon graphite, with no barrier": [0, 0.019, 0.036, 0.3, 3.0, 23, 130], "C left in broken ligands by its first dose": [10, 10, 8.9, 7.7, 6.7, 6.7, 6.7], "at_400_°C_where_the_cycles_give_no_growth": {"left_on_each_nm2": {"Si*": 17, "C*": 6.8}, "most_limiting_step": "The face is still slowly filling with C, of which the doses remove less than they bring."}}, "r²SCAN+rVV10": {"outcomes": {"50 to 150 °C": "no growth of Ir, with solid SiO2 favoured", "175 °C": "no growth of Ir, with solid Ir3Si5 favoured", "200 °C": "no growth of Ir, with solid SiO2 favoured", "225 to 250 °C": "no growth of Ir, with solid Ir3Si5 favoured", "275 °C": "no growth of Ir, with solid Ir3Si4 favoured", "300 to 650 °C": "no growth of Ir, with solid Ir3Si5 favoured"}, "°C": [100, 150, 200, 250, 300, 350, 400], "Ir in a cycle": [0, 0, 0, 0, 0, 0, 0], "Ir from the precursor alone, with no sink for its carbon": [0, 0, 0, 0, 0, 0, 0], "Ir from the precursor alone, if its residues can form solids, and its carbon graphite, with no barrier": [0, 0.007, 0.0057, 0.055, 0.98, 8.8, 57], "C left in broken ligands by its first dose": [8.5, 9.4, 9.3, 8.4, 7.3, 6.8, 6.8], "at_400_°C_where_the_cycles_give_no_growth": {"left_on_each_nm2": {"Si*": 17, "C*": 6.8}, "most_limiting_step": "The face is still slowly filling with C, of which the doses remove less than they bring."}}, "optB88-vdW": {"outcomes": {"50 to 100 °C": "no growth of Ir, with solid SiO2 favoured", "125 °C": "no growth of Ir, with solid Ir3Si4 favoured", "150 °C": "no growth of Ir, with solid SiO2 favoured", "175 °C": "no growth of Ir, with solid Ir3Si4 favoured", "200 °C": "no growth of Ir, with solid Ir3Si5 favoured", "225 to 250 °C": "no growth of Ir, with solid SiC favoured", "275 °C": "no growth of Ir, with solid Ir3Si4 favoured", "300 to 325 °C": "no growth of Ir, with solid SiC favoured", "350 °C": "no growth of Ir, with solid Ir3Si5 favoured", "375 to 425 °C": "no growth of Ir, with solid Ir3Si4 favoured", "450 °C": "no growth of Ir, with solid Ir3Si5 favoured", "475 °C": "no growth of Ir, with solid Ir3Si4 favoured", "500 °C": "no growth of Ir, with solid Ir3Si5 favoured", "525 °C": "no growth of Ir, with solid Ir3Si4 favoured", "550 °C": "no growth of Ir, with solid Ir3Si5 favoured", "575 °C": "no growth of Ir, with solid Ir3Si4 favoured", "600 °C": "no growth of Ir, with solid Ir3Si5 favoured", "625 °C": "no growth of Ir, with solid Ir3Si4 favoured", "650 °C": "no growth of Ir, with solid Ir3Si5 favoured"}, "°C": [100, 150, 200, 250, 300, 350, 400], "Ir in a cycle": [0, 0, 0, 0, 0, 0, 0], "Ir from the precursor alone, with no sink for its carbon": [0, 0, 0, 0, 0, 0, 0], "Ir from the precursor alone, if its residues can form solids, and its carbon graphite, with no barrier": [0, 0, 0.034, 0.55, 8.8, 110, 880], "C left in broken ligands by its first dose": [11, 11, 9.3, 7.7, 7.0, 6.8, 6.7], "at_400_°C_where_the_cycles_give_no_growth": {"left_on_each_nm2": {"Si*": 17, "C*": 6.8}, "most_limiting_step": "The face is still slowly filling with C, of which the doses remove less than they bring."}}, "RPBE": {"outcomes": {"50 to 650 °C": "no growth of Ir, with solid Ir3Si4 favoured"}, "°C": [100, 150, 200, 250, 300, 350, 400], "Ir in a cycle": [0, 0, 0, 0, 0, 0, 0], "Ir from the precursor alone, with no sink for its carbon": [0, 0, 0, 0, 0, 0, 0], "Ir from the precursor alone, if its residues can form solids, and its carbon graphite, with no barrier": [0, 0, 0, 0, 0, 0, 0], "C left in broken ligands by its first dose": [0, 0, 0, 0, 0, 0, 0], "at_400_°C_where_the_cycles_give_no_growth": {"left_on_each_nm2": {"Si*": 17}}}, "rev-vdW-DF2, if every adsorbate crowds every other": {"50 to 100 °C": "no growth of Ir, with solid C favoured", "125 to 150 °C": "no growth of Ir, with solid SiO2 favoured", "175 °C": "no growth of Ir, with solid C favoured", "200 to 650 °C": "no growth of Ir, with solid IrSi favoured"}}, "one_simulated_cycle": {"about": "Cycle 100 of rev-vdW-DF2's simulation at 400 °C, on each nm². Only the largest amounts are given.", "doses": [{"dose": "Ir(acac)3", "gases_given_off_less_taken_up": {}, "left_after_its_purge": {"Si*": 17, "C*": 6.8}}, {"dose": "Si2H6", "gases_given_off_less_taken_up": {}, "left_after_its_purge": {"Si*": 17, "C*": 6.8}}]}, "simulated_window_up_to_400_°C": {"rev-vdW-DF2": "none", "r²SCAN+rVV10": "none", "optB88-vdW": "none", "RPBE": "none", "agreement": "No functional has one.", "rev-vdW-DF2, if every adsorbate crowds every other": "none", "rev-vdW-DF2, if the steps whose tops weren't found have no barrier": "none"}}